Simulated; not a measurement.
{"formula": "TaCoRu", "space_group": "P6_3/mmc", "property": "electric field gradients and quadrupole couplings", "method": {"name": "r²SCAN", "program": "dft", "known_error": "In our tests on 74 crystals, none a known magnet or with a U, 83 quadrupole couplings lay typically 10% from the measured ones, but small ones can be far off, and in four salts with nearly degenerate d orbitals Fe's Mössbauer splittings were mostly 1.6 to 3 times too large."}, "notes": ["The gradients are for atoms at rest. Vzz is the tensor's principal value of largest size. A coupling is the size of eQVzz/h, for the isotope's tabulated quadrupole moment Q (Stone, IAEA, INDC(NDS)-0833, 2021).", "Spin–orbit coupling is left out, which can move the gradients at and beside Ta. In our tests it moved some heavy elements' by next to nothing, and Bi's in Bi₂Se₃ by over half.", "The gradients are those of the magnetic state, whose order, uneven filling of the orbitals or slight distortion can give a site a gradient or an asymmetry that the structure's symmetry forbids. Where it makes a site's atoms differ, the largest is given. An NQR line leaves out the hyperfine field of that order, which would split it.", "The remaining notes are on the crystal's structure and ground state.", "r²SCAN puts the magnetic metals Cr, Fe and Co too low in energy beside many of their compounds, so one that has been made can seem unstable, most of all where that element is among its competing phases."], "caution": "Some of these results are doubtful; see the notes after them.", "structure": {"cell": {"a": 4.226, "c": 5.279}, "sites": [["Ta", "2c", "1/3", "2/3", 0.25], ["Co", "2d", "1/3", "2/3", 0.75], ["Ru", "2a", 0, 0, 0]], "relaxed_in": "r²SCAN", "starting_structure": "a calculated one from the Alexandria database"}, "values": {"sites": {"Ta": {"Vzz_1e21_V_per_m2": 10.4, "asymmetry": 0.0, "isotope": "181Ta", "quadrupole_coupling_size_MHz": 800, "highest_NQR_line_MHz": 171}, "Co": {"Vzz_1e21_V_per_m2": 7.72, "asymmetry": 0.0, "Vzz_axis": "along c (towards a neighbouring Ta)", "isotope": "59Co", "quadrupole_coupling_size_MHz": 78.5, "highest_NQR_line_MHz": 16.8}, "Ru": {"Vzz_1e21_V_per_m2": -0.07, "asymmetry": 0.0, "isotope": "101Ru", "quadrupole_coupling_size_MHz": 0.75, "highest_NQR_line_MHz": 0.225}}}, "ground_state": {"method": "r²SCAN", "program": "dft", "energy_above_hull_meV_per_atom": 55, "magnetic_order": "antiferromagnetic", "kind_of_order_is_decided_in_this_method": false}, "notes_on_the_results": {"notes": ["By Löwdin's projections, Co's d orbitals hold 7.90 electrons, and dxy + dx²−y² − (dxz + dyz)/2 − dz² is +0.17, with z along the axis of Vzz. These counts move charge from anions to cations, so they compare only between sites with like neighbours, and to about 0.03 electron. A positive imbalance makes Vzz more positive, but uneven p orbitals, which aren't counted, often outweigh it.", "At Ta and Ru, a coarser mesh of k-points may change the gradient by up to a quarter, or by 0.04 × 10²¹ V/m² where it is small.", "The remaining notes are on the crystal's structure and ground state.", "The magnetic order is undecided, since the lowest states are too close to rank with confidence. DFT often gives a metal weak moments that the real one lacks, so this one's may not be real."]}, "run_times": {"this_property": ["r²SCAN single point with electric field gradients (6 atoms, 5,776 k-points, spin-polarised): 1.9 min on 16 vCPUs (AMD EPYC).", "r²SCAN single point with electric field gradients (6 atoms, 2,700 k-points, spin-polarised): 3.3 min on 4 vCPUs (AMD EPYC).", "r²SCAN single point (6 atoms, 1,440 k-points, spin-polarised): 2.7 min on 4 vCPUs (AMD EPYC).", "Together these used 53 vCPU-minutes."]}}